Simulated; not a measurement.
{"formula": "YZnPO", "space_group": "R-3m", "property": "Raman spectrum", "method": {"name": "harmonic modes at Γ, from force constants, Born charges and Raman tensors by perturbation theory in r²SCAN, with Placzek's formula for a powder's areas at 532 nm and 300 K, off resonance", "program": "The DFT code, with our own scripts for the modes, their symmetries and their areas", "known_error": "In our tests on 40 insulators, half of 110 measured Raman lines were met within 1.4%, and nine in ten within 7%; the line of largest area was the one that is measured strongest in 8 of 10 crystals (whose spectra we took from memory), and no efficiency was set against a measured one."}, "notes": ["Strongest means of largest area. Widths aren't calculated, and a narrow line may stand taller.", "Only a few kinds of bond are examined in naming a mode's motion, so it may also stretch others.", "The remaining notes are on the crystal's structure and ground state.", "The gap in r²SCAN is typically 20 to 30% too narrow, by our tests."], "caution": "Some of these results are doubtful; see the notes after them.", "values": {"lines_allowed_by_symmetry": 8, "strongest_line_cm-1": 86, "strongest_line_percent_of_area": 33, "strongest_line_efficiency_1e-9_per_cm_per_sr": 550, "total_efficiency_1e-9_per_cm_per_sr": 1700, "lines": [{"frequency_cm-1": 86, "symmetry": "Eg", "area_percent_of_strongest": 100, "kinetic_energy_and_motion": "Zn 62%, P 25%"}, {"frequency_cm-1": 136, "symmetry": "A1g", "area_percent_of_strongest": 2, "kinetic_energy_and_motion": "Zn 99%"}, {"frequency_cm-1": 137, "symmetry": "Eg", "area_percent_of_strongest": 56, "kinetic_energy_and_motion": "Y 85%"}, {"frequency_cm-1": 233, "symmetry": "A1g", "area_percent_of_strongest": 44, "kinetic_energy_and_motion": "Y 83%, P 15%"}, {"frequency_cm-1": 305, "symmetry": "Eg", "area_percent_of_strongest": 33, "kinetic_energy_and_motion": "P 73%, Zn 26%; stretches Zn–P"}, {"frequency_cm-1": 332, "symmetry": "A1g", "area_percent_of_strongest": 4, "kinetic_energy_and_motion": "P 85%, Y 15%; stretches Zn–P"}, {"frequency_cm-1": 399, "symmetry": "Eg", "area_percent_of_strongest": 18, "kinetic_energy_and_motion": "O 97%; stretches Y–O"}, {"frequency_cm-1": 464, "symmetry": "A1g", "area_percent_of_strongest": 43, "kinetic_energy_and_motion": "O 99%; stretches Y–O"}], "optical_modes_by_where_symmetry_allows_them": {"Raman": "4A1g + 4Eg", "infrared": "3A2u + 3Eu"}, "mean_electronic_permittivity": 7.65}, "structure": {"cell": {"a": 3.875, "c": 30.299}, "sites": [["Y", "6c", 0, 0, 0.1203], ["Zn", "6c", 0, 0, 0.3037], ["P", "6c", 0, 0, 0.3877], ["O", "6c", 0, 0, 0.1945]], "relaxed_in": "r²SCAN", "starting_structure": "a calculated one from the Materials Project"}, "ground_state": {"method": "r²SCAN", "program": "dft", "energy_above_hull_meV_per_atom": 0, "magnetic_order": "none"}, "notes_on_the_results": {"notes": ["With a least direct gap of only 1.66 eV in r²SCAN, the Raman strengths are rough, and in our test a gap of 1.2 eV gave ZnO the wrong strongest line. They grow fast as a gap narrows, so any error in the gap shows in them, and a laser of 2.33 eV that is near the real gap, or above it, gives other strengths, by resonance.", "A separate calculation of its harmonic spectrum, by frozen waves, found no imaginary mode at its own wavevectors.", "The remaining notes are on the crystal's structure and ground state.", "Learned potentials relaxed some other structures of this formula and put them higher, and DFT didn't calculate them, so one may still be lower."]}, "run_times": {"this_property": ["r²SCAN DFPT Γ-point phonons, permittivity and Born charges with their ground state (8 atoms, 121 k-points, further k-points of its own for the field's response): 25 s on 16 vCPUs (AMD EPYC).", "r²SCAN DFPT Raman tensors and χ⁽²⁾ with their ground state (8 atoms, 6×6×6 k-mesh, 10×10×10 k-mesh for the density and further k-points of its own for the field's response): 2.1 min on 16 vCPUs (AMD EPYC).", "Together these used 40 vCPU-minutes."]}}